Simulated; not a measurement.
{"material": "amorphous Hf₂P₂O₉ on 4H-SiC", "family": "amorphous insulators on GaN and silicon carbide", "design": {"channel": "4H-SiC", "host": "P", "guest": "Hf", "share": 0.5, "nitrogen": 0}, "what": "one cell of amorphous Hf₂P₂O₉", "formula": "Hf16O72P16", "method": "Quenched from the melt with the learned potential PET-MAD, which also gave the vibrations, and relaxed with its cell in r²SCAN (our DFT code). The gap with vibrations is from one snapshot, so its difference from the gap at rest is noisy. A gap is at Γ. It passes over one filled level for every 20 anions, and up to as many empty ones that are spread over fewer than ten atoms. The optical permittivity is from r²SCAN in VASP.", "check_against_measurements": {"summary": "Barriers for holes were compared with 18 photoemission values from three groups, mostly of simple oxides on GaN. A change of insulator within one group's values was 0.63 eV off, against 1.03 eV for predicting no change, but among the metal oxides alone it was hardly better than predicting no change. Barriers for electrons failed the same check (1.6 eV off, no better than no change), and oxynitrides, the interface's own dipole and the other properties are unchecked.", "properties": {"barrier for holes": {"bar": "missed, with an error in a change of 0.63 eV, where 0.5 was allowed and predicting no change gives 1.03", "least_change_taken_as_resolved": "0.65 eV"}}, "failed": {"barrier for electrons": "an error in a change of 1.63 eV, against a bar of 0.50 and 1.60 for predicting no change"}}, "known_limit": "Against 12 measured cases on GaN and SiC, ten of this method's conduction edges were within about 0.8 eV, as often high as low. MgO's was about 3 eV too low, and that of an oxide of Al and Ti 1.5 eV too high. So a change in the barrier for electrons between insulators was no better than predicting none.", "caveats": ["By our own rule, a cell is partly crystallised if its cations' strongest Bragg peak is over half a perfect crystal's. Glassy ones have 0.15 to 0.4 of it, and some lie between.", "The hybrid's gaps of these glasses can miss those of real films by about 2 eV either way. Silica's is 9.9 eV against a measured 8.9 (Afanas'ev and Stesmans, 2000), and MgO's barriers on GaN are 2.3 eV for holes and 0.1 for electrons, against a measured 1.2 and 2.8 (Supardan and colleagues, 2019)."], "quench_ps": 13.8, "partly_crystallised": false, "density_g_cm3": 4.19, "optical_permittivity_zz": 2.48, "gap_ev": {"r2scan": 5.365, "hse06": 6.46, "dielectric_dependent_pbe0": 8.755, "dielectric_dependent_pbe0_with_vibrations": 8.334}, "cations": {"Hf": {"anions_around": 5.5, "median_bond_angstrom": 2.051}, "P": {"anions_around": 4.0, "median_bond_angstrom": 1.532}}, "largest_force_left_ev_angstrom": 0.026, "structure_from_learned_potential": {"lattice_angstrom": [[12.147, 0.0, 0.0], [0.0, 12.147, 0.0], [0.0, 0.0, 12.147]], "sites_fractional": [["Hf", 0.9148, 0.7105, 0.9972], ["Hf", 0.3813, 0.0372, 0.4633], ["O", 0.7644, 0.2047, 0.7194], ["O", 0.1151, 0.9082, 0.9545], ["O", 0.0702, 0.6579, 0.9183], ["O", 0.8602, 0.2453, 0.2089], ["O", 0.0755, 0.9937, 0.143], ["P", 0.1103, 0.0443, 0.4327], ["O", 0.274, 0.2551, 0.6673], ["O", 0.6107, 0.0043, 0.1343], ["Hf", 0.9702, 0.1101, 0.204], ["O", 0.6937, 0.231, 0.0826], ["O", 0.2607, 0.7159, 0.3006], ["P", 0.6633, 0.9743, 0.7744], ["Hf", 0.7459, 0.9824, 0.0324], ["Hf", 0.2164, 0.797, 0.4321], ["O", 0.5763, 0.3775, 0.4007], ["O", 0.3993, 0.3115, 0.2635], ["O", 0.3669, 0.6354, 0.6134], ["O", 0.0224, 0.4253, 0.1461], ["O", 0.0132, 0.0889, 0.9414], ["Hf", 0.5156, 0.2344, 0.3393], ["P", 0.8307, 0.5176, 0.7973], ["O", 0.6385, 0.9443, 0.8904], ["P", 0.9148, 0.555, 0.4161], ["O", 0.945, 0.4635, 0.7812], ["O", 0.9037, 0.2667, 0.8745], ["P", 0.6408, 0.2066, 0.7394], ["O", 0.579, 0.627, 0.7083], ["O", 0.52, 0.8613, 0.2563], ["O", 0.3365, 0.8971, 0.3785], ["O", 0.6111, 0.253, 0.8516], ["O", 0.4213, 0.4311, 0.7408], ["O", 0.8004, 0.5673, 0.684], ["P", 0.3701, 0.7583, 0.6376], ["O", 0.8657, 0.622, 0.1196], ["P", 0.7344, 0.2665, 0.1973], ["P", 0.1743, 0.5925, 0.8954], ["O", 0.6706, 0.2026, 0.2848], ["O", 0.8269, 0.4075, 0.0225], ["O", 0.4953, 0.0655, 0.3032], ["O", 0.5989, 0.8889, 0.6989], ["P", 0.1073, 0.8874, 0.0866], ["P", 0.1035, 0.3342, 0.1127], ["O", 0.0523, 0.211, 0.7414], ["O", 0.1979, 0.0546, 0.8364], ["O", 0.5873, 0.5596, 0.4853], ["P", 0.3728, 0.6082, 0.0373], ["O", 0.0246, 0.7959, 0.0982], ["O", 0.0943, 0.3032, 0.9916], ["O", 0.0828, 0.2293, 0.1781], ["O", 0.0135, 0.6199, 0.3493], ["O", 0.5734, 0.26, 0.649], ["Hf", 0.8981, 0.1126, 0.8035], ["O", 0.847, 0.0251, 0.1495], ["Hf", 0.4279, 0.5897, 0.7683], ["P", 0.5071, 0.4775, 0.4335], ["O", 0.2173, 0.3786, 0.1405], ["O", 0.6708, 0.7984, 0.536], ["O", 0.4704, 0.8009, 0.5604], ["P", 0.5122, 0.9783, 0.2072], ["O", 0.5494, 0.9782, 0.5139], ["O", 0.1506, 0.4707, 0.877], ["Hf", 0.3209, 0.4478, 0.249], ["O", 0.0132, 0.4951, 0.4876], ["O", 0.3919, 0.5149, 0.1187], ["O", 0.598, 0.0819, 0.7383], ["O", 0.7887, 0.1064, 0.9285], ["O", 0.2246, 0.0864, 0.3996], ["Hf", 0.0429, 0.3436, 0.8397], ["P", 0.0879, 0.0099, 0.8793], ["P", 0.5765, 0.8727, 0.5715], ["O", 0.1839, 0.4847, 0.3564], ["O", 0.3146, 0.038, 0.6064], ["O", 0.4182, 0.4346, 0.5138], ["O", 0.8383, 0.6258, 0.4794], ["O", 0.0163, 0.0883, 0.3608], ["O", 0.437, 0.1959, 0.4772], ["O", 0.2537, 0.6295, 0.8082], ["O", 0.4434, 0.5292, 0.3387], ["O", 0.8648, 0.474, 0.3394], ["O", 0.1048, 0.9164, 0.4215], ["Hf", 0.1899, 0.1195, 0.6794], ["Hf", 0.3554, 0.8211, 0.2139], ["Hf", 0.7554, 0.2937, 0.9363], ["O", 0.2448, 0.6044, 0.0107], ["O", 0.821, 0.8423, 0.9949], ["O", 0.4016, 0.7157, 0.0932], ["O", 0.7826, 0.9851, 0.741], ["O", 0.2703, 0.8163, 0.5896], ["O", 0.221, 0.8541, 0.1206], ["O", 0.1612, 0.6434, 0.4935], ["Hf", 0.4169, 0.3182, 0.629], ["Hf", 0.8634, 0.4678, 0.1626], ["O", 0.0876, 0.0771, 0.5524], ["O", 0.7175, 0.3906, 0.2107], ["Hf", 0.6843, 0.6358, 0.592], ["O", 0.4011, 0.9752, 0.1469], ["P", 0.1091, 0.559, 0.4208], ["O", 0.8415, 0.6136, 0.8789], ["O", 0.402, 0.7761, 0.7549], ["O", 0.744, 0.4324, 0.8281], ["O", 0.4418, 0.5914, 0.9356], ["O", 0.0164, 0.9807, 0.778]]}, "structure_after_r2scan": {"lattice_angstrom": [[11.548, 0.367, 0.077], [0.367, 12.27, -0.413], [0.077, -0.413, 12.621]], "sites_fractional": [["Hf", 0.9016, 0.7106, 0.0065], ["Hf", 0.3937, 0.0323, 0.4599], ["O", 0.7626, 0.1995, 0.7244], ["O", 0.1423, 0.9134, 0.9398], ["O", 0.0607, 0.6321, 0.9441], ["O", 0.8654, 0.2598, 0.1934], ["O", 0.0954, 0.0017, 0.1267], ["P", 0.1103, 0.0542, 0.4251], ["O", 0.2688, 0.2539, 0.6671], ["O", 0.5987, 0.011, 0.1307], ["Hf", 0.9794, 0.1183, 0.1957], ["O", 0.6835, 0.2456, 0.0814], ["O", 0.249, 0.7287, 0.2881], ["P", 0.6523, 0.9826, 0.7813], ["Hf", 0.7389, 0.9958, 0.0295], ["Hf", 0.2199, 0.8041, 0.4283], ["O", 0.5805, 0.3649, 0.4152], ["O", 0.4126, 0.2999, 0.2601], ["O", 0.3545, 0.6381, 0.6225], ["O", 0.0219, 0.429, 0.1513], ["O", 0.0258, 0.092, 0.9333], ["Hf", 0.5235, 0.2255, 0.345], ["P", 0.8233, 0.5182, 0.8087], ["O", 0.6233, 0.9639, 0.8934], ["P", 0.9193, 0.5529, 0.4164], ["O", 0.9459, 0.4594, 0.8006], ["O", 0.8982, 0.2687, 0.8831], ["P", 0.6323, 0.2105, 0.744], ["O", 0.5745, 0.6342, 0.7172], ["O", 0.5317, 0.8552, 0.2357], ["O", 0.3518, 0.8858, 0.382], ["O", 0.5985, 0.2669, 0.8512], ["O", 0.4141, 0.4413, 0.7269], ["O", 0.8012, 0.5559, 0.6958], ["P", 0.3506, 0.7614, 0.6457], ["O", 0.8594, 0.6315, 0.1275], ["P", 0.7313, 0.2788, 0.1912], ["P", 0.1761, 0.5745, 0.9114], ["O", 0.6793, 0.207, 0.2722], ["O", 0.8107, 0.4209, 0.0305], ["O", 0.5076, 0.0547, 0.3121], ["O", 0.5849, 0.8965, 0.7098], ["P", 0.1191, 0.8928, 0.0636], ["P", 0.1087, 0.3345, 0.1126], ["O", 0.0458, 0.2034, 0.7449], ["O", 0.2128, 0.0492, 0.8169], ["O", 0.5788, 0.5502, 0.4998], ["P", 0.3904, 0.5896, 0.0371], ["O", 0.02, 0.8195, 0.0675], ["O", 0.0923, 0.3032, 0.9955], ["O", 0.0951, 0.2329, 0.1735], ["O", 0.0089, 0.6246, 0.3517], ["O", 0.5674, 0.2598, 0.6533], ["Hf", 0.8956, 0.1105, 0.8083], ["O", 0.8522, 0.0403, 0.1368], ["Hf", 0.419, 0.5956, 0.7711], ["P", 0.5022, 0.4692, 0.4407], ["O", 0.2294, 0.3749, 0.1316], ["O", 0.6747, 0.7834, 0.5598], ["O", 0.4619, 0.7987, 0.5776], ["P", 0.5098, 0.9744, 0.2082], ["O", 0.5554, 0.9607, 0.5216], ["O", 0.1664, 0.4537, 0.8797], ["Hf", 0.3425, 0.44, 0.2322], ["O", 0.0343, 0.4941, 0.4688], ["O", 0.4222, 0.4942, 0.106], ["O", 0.5858, 0.0906, 0.7443], ["O", 0.7839, 0.1121, 0.929], ["O", 0.2324, 0.0842, 0.3945], ["Hf", 0.0453, 0.3353, 0.8484], ["P", 0.1036, 0.0085, 0.867], ["P", 0.5722, 0.8642, 0.5878], ["O", 0.1979, 0.4916, 0.3294], ["O", 0.3192, 0.0302, 0.5951], ["O", 0.4002, 0.4335, 0.5077], ["O", 0.8416, 0.6157, 0.4953], ["O", 0.0178, 0.0987, 0.3496], ["O", 0.4397, 0.1927, 0.4789], ["O", 0.2451, 0.6265, 0.8288], ["O", 0.4501, 0.5174, 0.342], ["O", 0.8642, 0.4783, 0.3378], ["O", 0.1031, 0.9273, 0.4161], ["Hf", 0.1901, 0.1187, 0.6708], ["Hf", 0.3556, 0.8157, 0.2082], ["Hf", 0.743, 0.307, 0.9416], ["O", 0.2543, 0.5848, 0.0192], ["O", 0.8008, 0.8457, 0.0001], ["O", 0.4153, 0.6934, 0.1027], ["O", 0.7785, 0.982, 0.749], ["O", 0.2509, 0.8187, 0.5897], ["O", 0.231, 0.8379, 0.0981], ["O", 0.1775, 0.647, 0.4742], ["Hf", 0.4072, 0.3221, 0.6196], ["Hf", 0.8537, 0.4794, 0.1665], ["O", 0.0838, 0.0958, 0.5407], ["O", 0.7049, 0.4011, 0.2169], ["Hf", 0.6834, 0.6241, 0.603], ["O", 0.385, 0.9777, 0.1682], ["P", 0.1217, 0.5644, 0.404], ["O", 0.8262, 0.6193, 0.8867], ["O", 0.3721, 0.7848, 0.7608], ["O", 0.7333, 0.4391, 0.8374], ["O", 0.4538, 0.5804, 0.9318], ["O", 0.0229, 0.9743, 0.7753]]}, "run_times": ["r²SCAN and HSE06 on the channel's crystal in our DFT code (8 atoms): 8 s on 16 vCPUs (Intel Xeon).", "melt, quench and vibrations of the glass with PET-MAD, 6 runs (104 atoms): 1,494 to 1,848 s each on 4 vCPUs (AMD EPYC).", "r²SCAN relaxation of the glass in our DFT code, 6 runs (104 atoms): 165 to 645 s each on 16 vCPUs (AMD EPYC, Intel Xeon).", "levels of the glass in our DFT code, once with HSE06 and twice with dielectric-dependent PBE0, 6 runs (104 atoms): 415 to 674 s each on 16 vCPUs (AMD EPYC, Intel Xeon).", "melt and quench of the insulator on the channel with PET-MAD, 10 runs (284 atoms): 858 to 2,863 s each on 16 vCPUs (AMD EPYC, Intel Xeon).", "r²SCAN relaxation of the stack in our DFT code, 10 runs (380 atoms): 265 to 734 s each on 16 vCPUs (AMD EPYC, Intel Xeon)."]}